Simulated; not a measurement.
{"material": "amorphous Ta₃₉La₃₃Hf₂₈ oxide", "nominal_atomic_percent": {"Hf": 9.24, "La": 10.89, "O": 67.0, "Ta": 12.87}, "how_its_cells_were_made": "The learned potential PET-MAD-S 1.6 cooled 6 melts of about 101 atoms (starting temperature 4400 to 4500 K) at 97 to 99 K/ps, with its pressure corrected to DFT's, to 45% of their starting temperature, and then to 300 K in a few ps. VASP, in r²SCAN+rVV10 without spin, then relaxed each glass's atoms and volume at 0 K. Springs kept the hot anions from pairing. So fast a quench leaves more disorder than a real glass has, and the composition may really crystallise or unmix.", "cells": 6, "density": {"method": "The volume that VASP's r²SCAN+rVV10 gave after the learned potential's quench.", "known_error": "It was 4% from the measured density (root mean square) in 45 oxide glasses and dense films.", "g_per_cm3": 7.62}, "thermal_conductivity": {"method": "Calculated by the harmonic theory of Allen and Feldman, in r²SCAN+rVV10 without spin, by our plane-wave PAW DFT code. That relaxed each cell's atoms again at its volume, to 0.003 eV/Å, and found its force constants by perturbation theory, at 500 eV and Γ. They were interpolated to 4×4×4 wavevectors, with the long-ranged forces of the Born charges. A mode's diffusivity sums its couplings to the others by the heat flux, and we gave that sum's delta function a Gaussian's standard deviation of 0.98 to 1 meV, which is four spacings of the lower half of the modes. The modes have Bose–Einstein statistics, and the structure is frozen at every temperature. Anharmonicity, the long free paths of sound waves, any electrons' heat and a film's interfaces are left out.", "known_error": "It usually reads low, and it failed its check on films. For about 55 bulk oxide glasses at room temperature, it gave a median 0.8 of the measured value, and 0.65 to 1.1 for eight in ten. About a quarter of those were measured as diffusivities, which we multiplied by our own heat capacities. For 19 oxide and nitride films the median was 0.8 too, but that range was 0.5 to 1.6, and it predicted the changes between one laboratory's films no better than assuming none. In–Zn and In–Ga–Zn oxides read 0.45 to 0.75, and no oxide of Hf or Zr could be checked. Other temperatures are nearly unchecked, and the cold values can be much lower still, as Si₃N₄'s was at 100 K.", "numerical_tests": "In tests on three to fourteen oxide cells each, other k-points, a higher cutoff or HSE06 moved the value at 300 K by under 2%. Twice the atoms moved Al₂O₃'s by 2%, and SiO₂'s by −1 ± 8%. VASP's force constants, with our own sum, agreed within 3% in two cells.", "cautions": ["Some of these results are doubtful; see the notes after them."], "at_300_k_w_per_m_k": 0.694, "its_standard_error_over_the_cells": 0.02, "by_cell_at_300_k_w_per_m_k": {"1": 0.712, "2": 0.651, "3": 0.726, "4": 0.712, "5": 0.727, "6": 0.636}, "thermal_diffusivity_at_300_k_mm2_per_s": 0.31, "by_temperature_w_per_m_k": {"100 K": 0.373, "150 K": 0.495, "200 K": 0.584, "250 K": 0.648, "300 K": 0.694, "400 K": 0.752, "500 K": 0.784, "600 K": 0.803}, "notes_on_the_results": {"cautions": ["In cell 1, some interpolated modes away from Γ are imaginary, and are left out."]}}, "minimum_thermal_conductivity": {"method": "Cahill and Pohl's formula, for comparison, with the speeds of sound from Voigt's averages of VASP's r²SCAN+rVV10 elastic constants. For those a learned potential proposed how the ions follow a strain.", "known_error": "For about 75 oxides and nitrides, the value at 300 K was a median 1.0 times the measured one, and 0.7 to 1.6 for eight in ten. Such cells' Young's moduli average about a fifth under the measured ones, so the speeds are probably a tenth low.", "longitudinal_and_transverse_speeds_km_per_s": [4.22, 2.14], "at_300_k_w_per_m_k": 0.75, "at_high_temperature_w_per_m_k": 0.8}, "thermodynamics": {"method": "Our harmonic sums over the same r²SCAN+rVV10 modes of our DFT code, at constant volume.", "known_error": "They weren't checked against measurements. They leave out anharmonicity, expansion, the glass transition and the configurational entropy.", "heat_capacity_j_per_g_k": {"100 K": 0.136, "150 K": 0.194, "200 K": 0.238, "250 K": 0.27, "300 K": 0.294, "400 K": 0.324, "500 K": 0.342, "600 K": 0.352}, "vibrational_entropy_at_300_k_j_per_k_and_mole_of_atoms": 22.2, "zero_point_energy_mev_per_atom": 64.4}, "vibrations": {"method": "Our sums over the same harmonic r²SCAN+rVV10 modes and Allen–Feldman diffusivities of our DFT code, with the cells pooled. A participation ratio is 1 where all atoms share a mode's energy equally.", "known_error": "They weren't checked against measurements. In four cells of various glasses, VASP's wavenumbers agreed within about 5 cm⁻¹ (root mean square). So small a cell describes the lowest band poorly, and overstates a localised mode's participation ratio.", "columns": ["per cent of the modes", "their mean diffusivity in mm²/s", "per cent of the conductivity at 300 K", "their mean participation ratio at Γ", "per cent of the infrared intensity at Γ, by the Born charges of every cell"], "by_wavenumber_per_cm": {"0 to 50": [2.9, 0.677, 8.3, 0.2, 0.2], "50 to 100": [10.1, 0.427, 17.8, 0.25, 1.0], "100 to 150": [10.9, 0.356, 15.7, 0.3, 2.7], "150 to 200": [9.7, 0.278, 10.6, 0.36, 4.0], "200 to 250": [8.3, 0.224, 7.1, 0.37, 5.9], "250 to 300": [7.3, 0.251, 6.6, 0.35, 9.9], "300 to 350": [7.3, 0.276, 6.9, 0.33, 13.0], "350 to 400": [6.8, 0.29, 6.4, 0.32, 11.0], "400 to 450": [6.2, 0.272, 5.0, 0.28, 8.4], "450 to 500": [5.1, 0.268, 3.8, 0.25, 7.6], "500 to 550": [4.6, 0.258, 3.0, 0.22, 7.2], "550 to 600": [4.7, 0.252, 2.7, 0.21, 8.9], "600 to 650": [3.9, 0.267, 2.1, 0.21, 6.6], "650 to 700": [3.3, 0.281, 1.7, 0.21, 6.1], "700 to 750": [2.7, 0.27, 1.2, 0.22, 2.5], "750 to 800": [2.3, 0.201, 0.7, 0.17, 2.0], "800 to 850": [2.2, 0.119, 0.3, 0.12, 1.4], "850 to 900": [1.4, 0.052, 0.1, 0.08, 0.9], "900 to 950": [0.4, 0.034, 0.0, 0.04, 0.5]}}, "dielectric_response": {"method": "Perturbation theory in r²SCAN+rVV10 by our DFT code, on a shifted 2×2×2 mesh, with the ions' part from the harmonic modes at Γ. One soft mode can dominate that part in a cell, so these are medians over every cell.", "known_error": "These weren't themselves checked against measurements. In 356 oxide cells both constants were a median 2% above those of a method in VASP, whose static constant erred by about 25% against measured oxides. That one was 1.6 to 1.8 times too high for five of nine films with much La or Zr, and only 0.4 to 0.6 of the four highest measured constants, those of Nb₂O₅, SrTa₂O₆, LaLuO₃ and a bismuth borate.", "electronic_dielectric_constant": 4.23, "static_dielectric_constant": 20.4, "mean_born_charges_e": {"Hf": 4.93, "La": 4.32, "O": -2.46, "Ta": 5.58}}, "run_times": ["r²SCAN+rVV10 relaxation, perturbation theory with a field and Allen–Feldman sums in our DFT code, 6 runs (100 to 103 atoms): 684 to 918 s each on 16 vCPUs (AMD EPYC)."]}